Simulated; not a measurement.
{"material": "amorphous SiO₂/largely crystalline HfO₂ with an oxide layer of 75% Mo and 25% Te", "family": "dipole layers between amorphous silica and largely crystalline hafnia", "design": {"dopant": "Te", "codopant": "Mo", "share": 75}, "added_cations_1e14_per_cm2": {"Mo": 5.44, "Te": 1.81}, "method": "Learned potentials made this structure. NEP89 quenched the two films, and PET-MAD relaxed them, and then, with every mass set to 25 u, melted the middle of the stack at 5000 K, held it at 3200 K for 4.5 ps, cooled it to 1400 K in 9 ps and then to 100 K, and relaxed it. r²SCAN at 500 eV (PAW, Γ point, dipole correction) then relaxed it for up to 12 steps, towards 0.12 eV/Å. Atoms tagged 0 stayed where the potentials put them, and those tagged 2 moved as one body. The undoped stacks' and crystalline oxides' values were calculated beforehand in the DFT code, with the same PAW files. A threshold shift is the vacuum step of a blank, which is the same stack with a layer of HfO₂, less this stack's.", "check_against_measurements": "This method missed its check: for six elements, differences between mean shifts were 0.32 V off, where 0.25 was allowed and predicting no change gives 0.44. That supports a large change's direction, and not its size. The other quantities are unchecked. No measured shift was compared for Mo. No measured shift was compared for Te.", "limits": "There is no silicon channel, gate metal or fixed charge, and the layer was put at the interface by hand. The potentials have no explicit long-range electrostatics. PET-MAD's energies favour large dipoles more than r²SCAN's do, so it probably exaggerates differences between layers. The slab's free faces can set its gap. The melt's height is fixed by an assumed volume for each oxide, which the added thickness mostly repeats.", "note": "This is one small glass. Its step scatters from glass to glass by 0.6 to 1.2 V, depending on the layer, so only the mean of many is a prediction. A state's shares are as the DFT code divides it among the atoms, and another division would give other shares.", "zero_of_the_shifts": "The blank only adds HfO₂ to HfO₂, which should shift nothing, yet its vacuum step lies 0.26 ± 0.05 V from that of the stack with no layer, for an unknown cause. So the zero of these shifts is unsure by about that much, and those from the blank were mostly more negative than the measured ones.", "threshold_shift_of_all_cells_V": {"mean": -0.479, "standard_error": 0.072, "cells": 123, "mean_from_the_stack_with_no_layer": -0.195}, "r2SCAN": {"vacuum_step_hafnia_less_silica_eV": -1.809, "slab_gap_eV": 2.623, "highest_filled_state_shares": {"O": 0.94, "Si": 0.0, "Hf": 0.06, "Mo": 0.0, "Te": 0.0}, "lowest_empty_state_shares": {"O": 0.39, "Si": 0.0, "Hf": 0.01, "Mo": 0.59, "Te": 0.01}, "threshold_shift_V": 0.119, "largest_force_left_eV_per_angstrom": 0.041, "dopants": {"Mo": {"effective_coordination_number": 3.88, "oxygen_bond_angstrom": 1.777, "share_of_its_oxygens_on_Si": 0.09, "share_of_its_oxygens_on_Hf": 0.45}, "Te": {"effective_coordination_number": 3.46, "oxygen_bond_angstrom": 1.945, "share_of_its_oxygens_on_Si": 0.0, "share_of_its_oxygens_on_Hf": 0.71}}, "Si_O_Si_bridges": 47, "oxygens_on_one_Si": 2, "O_O_bonds": 0}, "structure_from_the_learned_potentials": {"cell_angstrom": [10.5, 10.5, 31.0], "elements": "O O O O O O O O O Si O O Si Si O Si Si Si O O O O O O O Si O O O O O Si O O O O O O O O O O Si Si Si O Si O O O Si O O O Si Si O O Si Si Si O Si O Si Si O O Si O Si Si O Hf O O O O O O O Hf Hf O O O Hf Hf O Hf O O O Hf Hf O Hf O O O Hf O O O O O O Hf O O O O Hf O O Hf O Hf Hf O O O O Hf O Hf O O O O O Hf O Hf Hf O Hf Hf O Hf O Hf O O O Mo Mo Mo O O O O O O Mo Te O O O O Te O O O O O Mo O O O O O O Mo", "tags": "100100010010101110101101110110001101111000110010000000101110111110110000222121121221112121122211111112121211212221111122122112111222221221222122111111111111111111111111111111", "positions_angstrom": [[2.36, 2.624, 10.356], [7.977, 2.748, 7.053], [0.426, 9.484, 7.635], [2.657, 9.68, 12.577], [2.584, 2.646, 5.925], [4.185, 0.449, 6.386], [9.515, 9.741, 5.448], [1.634, 5.779, 10.056], [2.039, 4.202, 7.952], [7.746, 1.691, 8.248], [0.09, 9.798, 12.402], [6.371, 1.012, 7.792], [2.567, 1.179, 9.639], [0.568, 9.525, 6.009], [6.096, 3.918, 12.853], [5.284, 4.971, 9.87], [1.531, 5.902, 11.665], [9.56, 9.828, 8.423], [6.382, 10.04, 10.407], [1.297, 8.131, 5.511], [8.583, 6.225, 10.233], [4.082, 0.644, 9.856], [8.597, 4.931, 5.811], [8.594, 8.179, 12.031], [7.484, 1.978, 9.839], [2.264, 2.886, 11.974], [0.085, 3.268, 6.423], [7.976, 5.75, 12.673], [5.702, 5.912, 11.177], [8.351, 9.051, 7.668], [9.152, 0.88, 8.253], [5.559, 10.349, 7.044], [3.719, 2.716, 12.676], [0.021, 6.369, 11.998], [2.138, 6.81, 7.687], [1.57, 0.15, 10.398], [9.605, 9.376, 9.958], [5.983, 1.544, 11.985], [1.744, 4.392, 12.256], [9.245, 4.48, 8.395], [2.243, 1.184, 8.078], [7.773, 6.522, 7.762], [8.961, 6.627, 11.743], [3.536, 8.376, 12.137], [9.147, 3.828, 6.887], [1.614, 5.299, 5.629], [5.165, 2.919, 12.004], [8.038, 7.598, 5.426], [1.598, 0.23, 5.676], [6.657, 4.666, 9.022], [1.607, 3.85, 6.433], [4.051, 5.562, 8.945], [10.165, 6.702, 6.791], [6.602, 9.758, 5.905], [7.051, 0.893, 10.988], [1.216, 6.734, 6.352], [1.386, 1.633, 12.535], [5.77, 6.167, 13.952], [4.912, 9.74, 9.806], [2.69, 1.112, 6.508], [6.383, 5.479, 12.622], [2.64, 7.003, 12.135], [9.259, 9.56, 11.529], [4.105, 8.604, 10.618], [1.438, 0.082, 12.026], [8.066, 5.465, 8.943], [4.897, 3.542, 10.522], [8.349, 0.368, 11.782], [8.619, 6.443, 6.39], [5.19, 9.317, 8.276], [2.451, 5.576, 8.7], [8.099, 9.102, 6.056], [5.497, 3.969, 23.757], [4.027, 7.469, 25.144], [2.732, 2.222, 25.519], [1.054, 6.581, 14.444], [5.174, 9.219, 25.57], [4.268, 7.704, 19.747], [2.422, 3.903, 19.972], [8.026, 3.97, 23.567], [6.78, 2.047, 21.919], [6.614, 5.719, 24.048], [1.363, 2.222, 24.044], [1.589, 2.204, 21.961], [9.854, 4.333, 20.885], [1.637, 5.78, 21.775], [1.364, 9.221, 24.042], [0.269, 2.276, 20.475], [10.425, 2.219, 25.571], [5.642, 2.091, 20.01], [7.663, 2.786, 19.512], [2.732, 9.224, 25.517], [2.73, 5.725, 25.518], [4.027, 0.469, 25.147], [8.203, 0.495, 21.439], [4.193, 9.279, 21.731], [3.744, 4.145, 21.629], [4.778, 8.355, 13.16], [6.941, 0.346, 19.784], [1.614, 9.156, 21.874], [3.108, 7.569, 21.507], [2.777, 7.471, 23.56], [4.178, 2.142, 21.562], [5.172, 5.718, 25.57], [2.659, 4.485, 17.037], [7.981, 5.722, 25.523], [4.54, 3.052, 18.471], [8.148, 7.908, 17.722], [0.247, 3.972, 23.758], [7.349, 5.755, 21.83], [0.248, 7.471, 23.757], [10.425, 9.221, 25.57], [9.278, 7.47, 25.15], [6.818, 9.216, 21.872], [9.953, 7.095, 20.84], [5.536, 9.259, 20.146], [9.524, 0.693, 19.709], [8.238, 1.065, 18.108], [4.026, 3.968, 25.148], [8.027, 0.471, 23.565], [4.257, 5.995, 21.885], [7.983, 2.223, 25.524], [8.028, 7.47, 23.565], [0.321, 9.292, 20.102], [1.09, 9.159, 15.609], [6.614, 2.221, 24.05], [5.937, 9.641, 15.127], [7.196, 7.907, 19.597], [9.821, 8.534, 18.545], [2.777, 0.471, 23.561], [5.499, 0.471, 23.758], [9.28, 0.469, 25.148], [0.248, 0.471, 23.754], [1.362, 5.722, 24.044], [8.076, 7.575, 21.418], [5.174, 2.22, 25.574], [6.615, 9.22, 24.047], [2.976, 0.496, 21.437], [5.501, 7.47, 23.756], [9.277, 3.97, 25.151], [7.983, 9.223, 25.522], [7.789, 3.814, 21.326], [2.774, 3.971, 23.563], [10.424, 5.721, 25.572], [7.708, 9.816, 17.285], [1.375, 0.32, 16.566], [0.502, 7.43, 15.785], [2.817, 3.302, 18.223], [1.498, 1.266, 15.2], [3.9, 7.611, 15.63], [9.356, 9.337, 21.498], [5.642, 4.001, 20.77], [1.435, 0.549, 20.103], [1.293, 6.832, 17.287], [5.424, 7.734, 14.89], [2.993, 7.778, 18.143], [5.166, 9.186, 17.939], [0.205, 3.362, 18.558], [8.65, 5.606, 18.11], [10.244, 0.612, 17.149], [0.517, 5.693, 20.202], [8.474, 2.752, 16.891], [4.371, 0.422, 19.828], [9.23, 7.439, 15.949], [10.277, 4.727, 16.07], [6.198, 1.385, 17.401], [5.415, 10.428, 16.693], [2.192, 9.484, 18.014], [2.157, 1.714, 17.757], [1.819, 7.64, 19.768], [9.291, 2.163, 21.781], [6.553, 7.387, 16.247], [3.794, 0.349, 16.283], [9.459, 4.152, 17.427]]}, "structure_after_r2SCAN": {"cell_angstrom": [10.5, 10.5, 31.0], "elements": "O O O O O O O O O Si O O Si Si O Si Si Si O O O O O O O Si O O O O O Si O O O O O O O O O O Si Si Si O Si O O O Si O O O Si Si O O Si Si Si O Si O Si Si O O Si O Si Si O Hf O O O O O O O Hf Hf O O O Hf Hf O Hf O O O Hf Hf O Hf O O O Hf O O O O O O Hf O O O O Hf O O Hf O Hf Hf O O O O Hf O Hf O O O O O Hf O Hf Hf O Hf Hf O Hf O Hf O O O Mo Mo Mo O O O O O O Mo Te O O O O Te O O O O O Mo O O O O O O Mo", "tags": "100100010010101110101101110110001101111000110010000000101110111110110000222121121221112121122211111112121211212221111122122112111222221221222122111111111111111111111111111111", "positions_angstrom": [[2.358, 2.63, 10.376], [7.977, 2.748, 7.053], [0.426, 9.484, 7.635], [2.626, 9.714, 12.556], [2.584, 2.646, 5.925], [4.185, 0.449, 6.386], [9.515, 9.741, 5.448], [1.623, 5.76, 10.048], [2.039, 4.202, 7.952], [7.746, 1.691, 8.248], [0.066, 9.826, 12.406], [6.371, 1.012, 7.792], [2.549, 1.191, 9.642], [0.568, 9.525, 6.009], [6.06, 3.945, 12.884], [5.284, 4.978, 9.877], [1.479, 5.882, 11.646], [9.56, 9.828, 8.423], [6.34, 10.037, 10.431], [1.297, 8.131, 5.511], [8.521, 6.216, 10.259], [4.056, 0.638, 9.866], [8.597, 4.931, 5.811], [8.599, 8.18, 12.04], [7.472, 1.97, 9.838], [2.266, 2.89, 11.991], [0.085, 3.268, 6.423], [7.883, 5.816, 12.73], [5.642, 5.921, 11.207], [8.351, 9.051, 7.668], [9.152, 0.88, 8.253], [5.559, 10.349, 7.044], [3.721, 2.707, 12.683], [-0.044, 6.272, 11.968], [2.138, 6.81, 7.687], [1.519, 0.195, 10.399], [9.602, 9.364, 9.955], [5.996, 1.564, 12.002], [1.766, 4.403, 12.275], [9.245, 4.48, 8.395], [2.243, 1.184, 8.078], [7.773, 6.522, 7.762], [8.904, 6.616, 11.769], [3.443, 8.387, 12.095], [9.147, 3.828, 6.887], [1.614, 5.299, 5.629], [5.166, 2.931, 12.015], [8.038, 7.598, 5.426], [1.598, 0.23, 5.676], [6.657, 4.666, 9.022], [1.607, 3.85, 6.433], [4.051, 5.562, 8.945], [10.165, 6.702, 6.791], [6.602, 9.758, 5.905], [7.032, 0.89, 10.986], [1.216, 6.734, 6.352], [1.384, 1.651, 12.582], [5.621, 6.17, 14.012], [4.883, 9.738, 9.803], [2.69, 1.112, 6.508], [6.296, 5.521, 12.678], [2.518, 7.038, 12.143], [9.248, 9.558, 11.522], [4.054, 8.595, 10.595], [1.402, 0.119, 12.026], [8.066, 5.465, 8.943], [4.904, 3.545, 10.531], [8.33, 0.358, 11.772], [8.619, 6.443, 6.39], [5.19, 9.317, 8.276], [2.451, 5.576, 8.7], [8.099, 9.102, 6.056], [4.452, 4.15, 23.913], [2.983, 7.65, 25.3], [1.687, 2.403, 25.675], [-0.015, 6.875, 14.492], [4.129, 9.4, 25.726], [3.244, 7.866, 19.887], [1.547, 4.158, 20.091], [6.982, 4.151, 23.723], [5.756, 2.217, 22.081], [5.569, 5.9, 24.204], [0.318, 2.403, 24.2], [0.561, 2.415, 22.1], [8.834, 4.504, 21.011], [0.591, 5.955, 21.918], [0.319, 9.402, 24.198], [-0.769, 2.447, 20.627], [9.38, 2.4, 25.727], [4.62, 2.264, 20.196], [6.632, 2.938, 19.68], [1.688, 9.405, 25.673], [1.686, 5.906, 25.674], [2.982, 0.65, 25.303], [7.173, 0.671, 21.594], [3.17, 9.441, 21.879], [2.746, 4.327, 21.814], [4.671, 8.328, 13.137], [5.913, 0.521, 19.926], [0.592, 9.322, 22.015], [2.088, 7.734, 21.659], [1.732, 7.652, 23.716], [3.158, 2.316, 21.75], [4.127, 5.899, 25.726], [1.747, 4.678, 17.177], [6.937, 5.903, 25.68], [3.644, 3.244, 18.591], [7.208, 8.054, 17.908], [-0.798, 4.152, 23.914], [6.35, 5.936, 21.98], [-0.797, 7.652, 23.913], [9.381, 9.402, 25.726], [8.233, 7.651, 25.306], [5.787, 9.398, 22.023], [8.925, 7.255, 20.996], [4.52, 9.426, 20.283], [8.495, 0.86, 19.865], [7.214, 1.218, 18.246], [2.981, 4.149, 25.304], [6.983, 0.652, 23.721], [3.238, 6.18, 22.076], [6.939, 2.403, 25.681], [6.984, 7.65, 23.722], [-0.69, 9.487, 20.262], [0.269, 9.427, 15.72], [5.57, 2.402, 24.206], [5.027, 9.614, 15.312], [6.201, 8.085, 19.76], [8.883, 8.676, 18.72], [1.732, 0.652, 23.717], [4.454, 0.652, 23.914], [8.235, 0.65, 25.304], [-0.796, 0.652, 23.91], [0.318, 5.903, 24.2], [7.06, 7.761, 21.584], [4.129, 2.4, 25.73], [5.57, 9.401, 24.203], [1.96, 0.674, 21.593], [4.456, 7.65, 23.913], [8.232, 4.151, 25.307], [6.938, 9.404, 25.679], [6.767, 3.993, 21.478], [1.73, 4.152, 23.719], [9.38, 5.902, 25.728], [6.761, 9.943, 17.475], [0.45, 0.586, 16.693], [-0.439, 7.733, 15.866], [1.922, 3.509, 18.37], [0.457, 1.585, 15.356], [3.281, 7.251, 15.33], [8.334, 9.517, 21.656], [4.633, 4.176, 20.948], [0.422, 0.741, 20.263], [0.351, 7.042, 17.328], [4.866, 7.627, 14.916], [1.988, 7.99, 18.286], [4.164, 9.353, 18.088], [-0.717, 3.534, 18.716], [7.804, 5.787, 18.225], [9.333, 0.788, 17.333], [-0.512, 5.878, 20.341], [7.519, 2.912, 17.075], [3.354, 0.601, 20.0], [8.308, 7.756, 16.079], [9.367, 4.79, 16.16], [5.226, 1.482, 17.409], [4.428, 10.506, 16.762], [1.205, 9.678, 18.22], [1.277, 1.901, 17.902], [0.817, 7.775, 19.894], [8.267, 2.338, 21.942], [5.739, 7.404, 16.477], [2.797, 0.414, 16.33], [8.554, 4.296, 17.543]]}, "run_times": ["melt and quench of 2 cells with the learned potential PET-MAD, 64 runs (174 atoms): 2,649 to 7,517 s each on 4 vCPUs (AMD EPYC, Intel Xeon).", "r²SCAN relaxation, 128 runs (174 atoms): 119 to 996 s each on 16 vCPUs (AMD EPYC, Intel Xeon).", "HSE06 single point, 4 runs (174 atoms): 611 to 1,104 s each on 16 vCPUs (AMD EPYC, Intel Xeon)."]}